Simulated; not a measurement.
{"film": "amorphous In–Zn oxide (In:Zn = 5:1)", "defect": "one added H", "method": "Plane-wave PAW DFT in VASP 6.6.1, with the potentials In_d, Ga_d_GW, Zn, O and H, at 450 eV, in a periodic amorphous cell of about 72 metal atoms, made self-consistent at the one k-point (¼, ¼, ¼). Each run begins with a rough one in PBEsol, which in a charged cell gives a BRMIX warning, as it starts from neutral atoms. Every run is a single point at a structure that r²SCAN relaxed in our DFT code, in a cell that a learned potential had quenched. A defect's structure is a minimum from a search about one site. It needn't be the lowest there, nor its charge the stable one. The cell has one defect for about 100 O, and a uniform background cancels any charge. Its O are matched to the perfect film's by the least movement, which also names any vacant site, and a distance from the defect is from the nearest of that site and its H. r²SCAN and LAK are meta-GGAs, and HSE06 is a screened hybrid. A shift is a core electron's binding energy, as XPS sees it, less its element's mean in the perfect cell. An initial-state shift has no hole, and is that of the depth of r²SCAN's 1s level, for the metals too. A shift with the hole comes from the cost in total energy of taking an electron from one atom's O 1s, In 3d, Ga 2p or Zn 2p shell and out of the cell, while the valence electrons relax, without spin, and the atoms and the other core electrons are held. That cost less the 1s level's depth is set against its mean over eight O, or two atoms of that metal, drawn at random from the perfect cell, and the difference is added to the initial-state shift. A defect's cell is aligned with the perfect one on the levels of the half of the atoms that lie furthest from the defect. The atoms described are any hydroxyl's O, the nearest metal to any H on metal and, where electrons are trapped, the nearby metal or pair of metals whose spheres gain most s electrons in r²SCAN. Beside an H, those must also match the metals that hold the electrons in our DFT code. If that leaves no O or no metal, the most changed one is added, which is that within 4 Å whose 1s level the defect moves most, up or down. In, Ga and Zn count as bonded to O within 2.65, 2.35 and 2.5 Å, and to H within 2.45, 2.2 and 2.25, and H to O within 1.3.", "film's_making": "The film is modelled by 7 cubic, periodic and stoichiometric cells of 174 atoms, with no surface and no hydrogen of their own. A learned potential cooled each from a melt, at 30 K/ps from 1,900 to 700 K, at no pressure. Most compositions were cooled more slowly, but those like this one then tend to crystallise. 1 more of this film's cells was dropped for beginning to crystallise. r²SCAN relaxed the cells to zero pressure, though a cube keeps a shear stress of about 1 GPa, and aged them: it put a vacancy (neutral, and +2) or a proton at each O, or a hydride beside each metal atom, relaxed, undid that and relaxed again, and kept any form that was over 0.04 eV lower with no O–O or metal–metal bond. A wider search can still find lower ones. A sputtered or ALD film isn't made so, and its structure may differ.", "known_errors": "An initial-state shift can have the wrong sign beside a defect: in our first 450 or so defects, r²SCAN's hole added 0.4 to 1.0 eV at a hydroxyl, and took 0.3 to 1.0 eV from a metal with trapped electrons, 0.2 ± 0.1 from a hydride's metal and 0.1 ± 0.2 from an O beside a vacancy. Beside a charged defect that was alone, with no free carriers, the shifts would be roughly 0.2 eV higher for each positive charge and lower for each negative one, which can be 100% of them, and that isn't added. The few drawn atoms leave the zero of the shifts with a hole unsure by about 0.04 eV, or 8% of a shift of 0.5 eV. In five defects' cells, a cutoff of 600 eV or four k-points moved r²SCAN's shifts by at most 0.01 eV, or 2% of their mean size. Between gases, such shifts were within about 5% of those of PySCF with all electrons, though each metal had only two or three gases. No larger cell was tried, and no second code has repeated a film.", "lab_check": "Against hydroxyls' measured O 1s shifts in eight crystalline hydroxides and oxyhydroxides, r²SCAN's were 14% (0.16 eV) off on average, mostly too small, which passes our bar of 25%. LAK's and HSE06's were 12% off. In amorphous InGaZnO₄, ZnGa₂O₄ and ZnAl₂O₄, seven separations of O 1s from a metal's line, less the same in that metal's own oxide, were 92% (0.23 eV) off in r²SCAN, which misses that bar, though the sources themselves scatter by 0.1 to 0.3 eV. The shifts of metal–metal bonds in GaSe and InSe had the right sign and were 33% too small, but are too few for a test. No shift at a vacancy or a hydride was checked.", "series": "XPS shifts: added H atoms in amorphous In–Zn oxide (In:Zn = 5:1)", "cell": {"name": "cell 7, site 89", "atoms_with_no_defect": "In60 Zn12 O102", "side_Å": 13.26, "film's_density_g/cm³": 6.63}, "charge": "−1", "hydrogen_is": "a hydroxyl", "atoms_within_4_Å_of_the_defect_or_described_below,_by_their_numbers_in_this_cell,_xyz_in_Å": "H 174: 0.00 0.00 0.00; O 111: -0.21 -0.46 0.84; In 26: 0.80 2.17 -0.75; In 17: -2.53 -0.52 0.78; O 127: -2.42 0.32 -1.18; In 4: 1.16 -2.33 0.92; In 52: 0.54 0.34 2.72; O 149: 1.53 -2.06 -1.14; Zn 70: 0.66 -1.53 -2.78; In 44: -1.25 1.37 -2.92; O 128: -2.56 -2.38 -0.46; O 112: 2.42 2.60 0.51; O 143: -0.05 2.26 2.81; O 104: 3.11 -1.60 1.05; O 173: -3.04 1.62 1.23; O 118: 0.37 -1.63 3.27; O 89: -0.54 -3.53 1.04; O 103: 0.55 0.19 -3.68; O 162: -0.23 3.75 0.43; O 158: -2.42 -0.91 2.86", "about_this_form": ["In r²SCAN this form's highest filled level lies over the conduction edge or within 0.3 eV of it, so in a larger cell the band may take its electrons.", "Its H is bonded as at charge +1, and metals nearby trap the two further electrons. Except in Ga-rich films with no In, such forms nearly always lie over their site's form at +1 in HSE06, even with the Fermi level at the conduction edge.", "The film doesn't go back once this defect is undone, so its changes include a lasting rearrangement."], "atoms": [{"line": "O 1s of atom 111", "is": "a hydroxyl's O", "neighbours_(and_how_many_O_each_metal_has)": "In at 2.18 Å (4 O), In at 2.32 Å (6 O), In at 2.32 Å (6 O); H at 0.979 Å", "from_the_defect_Å": 0.98, "in_the_perfect_film": "In at 2.12 Å (4 O), In at 2.25 Å (5 O), In at 2.25 Å (5 O), In at 2.35 Å (6 O)", "moved_from_there_Å": 0.64, "initial-state_shift_in_r²SCAN_eV": 1.59, "of_which_the_change_from_the_perfect_film_eV": 1.07, "shift_with_the_hole_eV": {"r²SCAN": 2.01, "LAK": 2.13, "HSE06": 2.04}}, {"line": "In 3d of atom 26", "is": "a metal with a share of the trapped electrons", "neighbours": "O at 2.10, 2.13 and 2.21 Å; nearest metal Zn at 3.01 Å", "from_the_defect_Å": 2.43, "in_the_perfect_film": "O at 2.07, 2.10, 2.21, 2.25 and 2.30 Å; nearest metal Zn at 3.03 Å", "moved_from_there_Å": 0.45, "s_electrons_gained_in_r²SCAN": 0.23, "initial-state_shift_in_r²SCAN_eV": 0.47, "of_which_the_change_from_the_perfect_film_eV": -0.27, "shift_with_the_hole_eV": {"r²SCAN": -0.23, "LAK": -0.26, "HSE06": -0.26}}], "other_atoms_within_4_Å": {"columns": "the atom (and its neighbours), its distance from the defect in Å, its initial-state shift in r²SCAN, and the change in that from the perfect film, in eV", "rows": ["In 17 (6 O, was 5 O) 2.70 0.34 0.06", "O 127 (In4) 2.71 0.27 -0.01", "In 4 (6 O) 2.76 -0.09 0.07", "In 52 (4 O) 2.79 0.59 0.34", "O 149 (In2Zn, was In2Zn2) 2.81 -0.46 -0.16", "Zn 70 (4 O) 3.24 0.07 0.01", "In 44 (5 O) 3.46 0.61 0.47", "O 128 (In3Zn) 3.52 -0.23 0.22", "O 112 (In3) 3.59 -0.05 -0.12", "O 143 (In4) 3.61 0.52 0.11", "O 104 (In3Zn) 3.65 -0.05 0.09", "O 173 (In4, was In3) 3.66 0.45 0.42", "O 118 (In4) 3.67 0.27 0.16", "O 89 (In3, was In4) 3.72 -0.16 -0.34", "O 103 (In2Zn2) 3.72 0.29 -0.23", "O 162 (In4) 3.78 0.54 -0.20", "O 158 (In2Zn) 3.86 0.14 0.26"]}, "initial-state_shifts_in_r²SCAN_of_the_cell's_101_O_other_than_a_hydroxyl's": {"mean_change_from_the_perfect_film_of_the_12_within_4_Å_eV": 0.02, "greatest_eV": {"here": 0.84, "at_the_same_sites_in_the_perfect_film": 0.73}, "number_over_+0.8_eV": {"here": 1, "at_the_same_sites_in_the_perfect_film": 0}}, "rough_addition_to_the_shifts_beside_the_defect_if_it_were_alone,_with_no_background_or_free_carriers,_as_a_point_charge_in_the_film's_calculated_static_permittivity_eV": -0.17, "mean_seconds_for_one_hole_on_16_vCPUs,_with_the_last_two_starting_from_r²SCAN's_orbitals": {"the start in PBEsol": 202, "r²SCAN": 324, "LAK": 474, "HSE06": 2113}, "run_times": ["r²SCAN ground state, with core levels and field gradients, in VASP, 2 runs (174 to 175 atoms): 468 to 610 s each on 16 vCPUs (AMD EPYC, Intel Xeon).", "single points with a core hole in r²SCAN, then LAK, then HSE06, in VASP, 2 runs (175 atoms): 2,954 to 3,275 s each on 16 vCPUs (AMD EPYC).", "LAK ground state, with core levels and field gradients, in VASP (175 atoms): 1,129 s on 16 vCPUs (AMD EPYC).", "HSE06 ground state, with core levels and field gradients, in VASP (175 atoms): 2,691 s on 16 vCPUs (Intel Xeon)."]}